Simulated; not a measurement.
{"material": "NiAl(110) on MoB₂(01−12) (rhombohedral MoB₂ structure)", "family": "metal films on borides", "design": {"metal": "NiAl(110)", "substrate": "MoB2(01-12)"}, "interface": "NiAl(110) on MoB₂(01−12) (rhombohedral MoB₂ structure)", "metal_structure": "caesium chloride", "model": "A clean film on a clean face, at 0 K. It is strained to a common cell with at least six of its atoms to a layer, and never to a smaller one or a multiple of that, even where the two lattices match, so it usually meets the face at many different sites. The work of adhesion is the work to part them, or twice the metal's surface energy if that is less. The contact angle follows from it by the Young–Dupré equation.", "method": "r²SCAN+rVV10 with PAW at 450 eV, in the DFT code. The learned potential PET-MAD searched for the face's reconstruction and the film's placing, and DFT relaxed the lowest that it found, with the ceramic's lower half held and the film's outer layers rigid. There is no dipole correction. The metal's surface energy is for the film's own strain, by r²SCAN+rVV10, with its own PAW datasets and a smooth cutoff centred on 480 eV. The crystal was strained in the plane as the film is, and its planes' spacing was relaxed. A slab of eight such planes, with one cell in the plane and so no room to reconstruct, was relaxed, and counted from that crystal. With no strain that method gives 2.00 J/m², against 2.00 at 450 eV in the DFT code. Each material's crystal, the ceramic's surface energy and an insulator's band edges were calculated once beforehand, and aren't among this design's timed runs. The crystals and edges are from the DFT code, and a surface energy whose method isn't given above is from the DFT code.", "check_against_measurements": {"summary": "The work of adhesion was compared with published wetting, mostly read at second hand (Samsonov 1973, Passerone 2006 and 2007, and others). Nearly all is of liquid drops, whose works were divided by 0.78, the median ratio of the liquids' measured tensions to the calculated surface energies. On 18 pairs, changes were 1.21 J/m² off, against 1.36 for predicting none. All 18 were calculated to wet fully, though 13 were measured at over 90°, perhaps on oxidised faces. Each value is then twice the metal's surface energy, whatever the substrate. With one disputed pair, Cu on TiB₂, the method is no better than predicting no change. The height is unchecked. Those pairs are all on TiB₂, ZrB₂ and HfB₂, so the other borides are unchecked, as are films of Sb, Bi and compounds.", "properties": {"work of adhesion": {"bar": "missed, with an error in a change of 1.21 J/m² where at most 0.45 was allowed, and 55% of signs right where 80% were needed", "least_change_taken_as_resolved": "1.3 J/m²"}}}, "warnings": ["The film is perfectly ordered, and none of its elements is let gather at a face. Its contact angle is only formal."], "caution": "Some of these results are doubtful; see the notes after them.", "work_of_adhesion_J_per_m2": 2.88, "work_to_part_J_per_m2": 2.88, "work_to_part_before_sides_relax_J_per_m2": 3.63, "work_to_part_by_PET_MAD_J_per_m2": 2.24, "given_back_as_sides_relax_J_per_m2": {"film": 0.51, "ceramic": 0.24}, "contact_angle_degrees": 57, "metal_surface_energy_J_per_m2": 1.86, "ceramic_surface_energy_mean_of_both_faces_J_per_m2": 3.27, "first_layer_above_highest_ceramic_atom_angstrom": 1.89, "first_layer_to_nearest_ceramic_atom": {"Al–Mo": {"least_angstrom": 2.48, "mean_angstrom": 2.77, "film_atoms": 6, "film_atoms_near_the_least": 3, "near_means_within_angstrom": 0.35}, "Al–B": {"least_angstrom": 2.28, "mean_angstrom": 2.67, "film_atoms": 6, "film_atoms_near_the_least": 3, "near_means_within_angstrom": 0.35}, "Ni–Mo": {"least_angstrom": 2.44, "mean_angstrom": 2.97, "film_atoms": 6, "film_atoms_near_the_least": 3, "near_means_within_angstrom": 0.35}, "Ni–B": {"least_angstrom": 2.16, "mean_angstrom": 2.6, "film_atoms": 6, "film_atoms_near_the_least": 3, "near_means_within_angstrom": 0.35}}, "in_the_top_angstrom_of_a_cell_of_the_bare_face": "1 Mo and 4 B", "area_angstrom2": 64.7, "film_principal_strains": [-0.0103, -0.0566], "angle_as_laid_between_film_shortest_in_plane_bond_and_face_shortest_repeat_degrees": 30.8, "k_mesh": [4, 3, 1], "crystals": ["MoB₂ is indexed in R-3m, with a = 3.010 Å, c = 20.848 Å, as DFT relaxed it. It started from the Materials Project's entry mp-2331, which PET-MAD relaxed first.", "NiAl is indexed in Pm-3m, with a = 2.857 Å, as DFT relaxed it. It started from the Crystallography Open Database's entry 9008802, which PET-MAD relaxed first."], "structure_relaxed_by_PET_MAD": {"cell_angstrom": [[3.01, 7.163, 0.0], [-9.029, 0.0, 0.0], [0.0, 0.0, 28.157]], "elements": ["Mo", "Mo", "Mo", "B", "B", "B", "B", "B", "B", "B", "B", "B", "B", "B", "B", "Mo", "Mo", "Mo", "Mo", "Mo", "Mo", "B", "B", "B", "B", "B", "B", "B", "B", "B", "B", "B", "B", "Mo", "Mo", "Mo", "Mo", "Mo", "Mo", "B", "B", "B", "B", "B", "B", "B", "B", "B", "B", "B", "B", "Mo", "Mo", "Mo", "Mo", "Mo", "Mo", "B", "B", "B", "B", "B", "B", "B", "B", "B", "B", "B", "B", "Mo", "Mo", "Mo", "Al", "Al", "Al", "Al", "Al", "Al", "Ni", "Ni", "Ni", "Ni", "Ni", "Ni", "Al", "Al", "Al", "Al", "Al", "Al", "Ni", "Ni", "Ni", "Ni", "Ni", "Ni", "Al", "Al", "Al", "Al", "Al", "Al", "Ni", "Ni", "Ni", "Ni", "Ni", "Ni", "Al", "Al", "Al", "Al", "Al", "Al", "Ni", "Ni", "Ni", "Ni", "Ni", "Ni"], "positions_angstrom": [[-4.514, 6.334, 5.5], [-1.504, 6.334, 5.5], [1.505, 6.334, 5.5], [-6.019, 0.826, 5.688], [-3.009, 0.826, 5.688], [0.0, 0.826, 5.688], [-4.514, 4.21, 6.178], [-1.504, 4.21, 6.178], [1.506, 4.21, 6.178], [-6.018, 4.948, 6.463], [-3.009, 4.948, 6.463], [0.001, 4.948, 6.463], [-4.514, 1.199, 6.361], [-1.505, 1.199, 6.361], [-7.524, 1.199, 6.361], [-6.019, 2.784, 7.095], [-3.009, 2.784, 7.095], [0.0, 2.784, 7.095], [-6.019, 6.914, 7.822], [-3.009, 6.914, 7.822], [0.0, 6.914, 7.822], [-4.514, 1.432, 8.251], [-1.505, 1.432, 8.251], [-7.524, 1.432, 8.251], [-6.019, 4.78, 8.394], [-3.009, 4.78, 8.394], [0.0, 4.78, 8.394], [-4.514, 5.577, 9.05], [-1.505, 5.577, 9.05], [1.505, 5.577, 9.05], [-6.019, 1.691, 9.107], [-3.009, 1.691, 9.107], [0.0, 1.691, 9.107], [-4.514, 3.424, 9.582], [-1.505, 3.424, 9.582], [-7.524, 3.424, 9.582], [-4.516, 0.387, 10.388], [-1.504, 0.388, 10.386], [-7.523, 0.387, 10.391], [-6.021, 2.1, 10.828], [-3.008, 2.103, 10.829], [0.0, 2.096, 10.833], [-4.516, 5.382, 10.9], [-1.505, 5.382, 10.897], [1.506, 5.383, 10.894], [-6.014, 6.209, 11.59], [-3.014, 6.203, 11.581], [0.004, 6.209, 11.563], [-4.518, 2.36, 11.679], [-1.496, 2.354, 11.685], [-7.526, 2.35, 11.679], [-6.027, 4.057, 12.113], [-3.008, 4.047, 12.122], [0.008, 4.061, 12.117], [-6.012, 1.006, 12.897], [-3.009, 1.018, 12.863], [0.013, 1.013, 12.915], [-4.521, 2.662, 13.444], [-1.512, 2.631, 13.474], [-7.522, 2.663, 13.433], [-6.021, 6.009, 13.426], [-3.028, 6.0, 13.424], [0.004, 6.042, 13.411], [-4.533, 6.798, 14.088], [-1.484, 6.78, 13.92], [1.513, 6.816, 14.057], [-6.032, 2.901, 14.264], [-3.03, 2.901, 14.261], [0.003, 2.888, 14.33], [-4.532, 4.635, 14.527], [-1.498, 4.634, 14.473], [1.46, 4.68, 14.451], [-5.299, 8.307, 15.78], [-3.602, 11.929, 16.732], [-7.809, 9.531, 16.305], [-9.243, 5.891, 16.428], [-10.234, 10.636, 16.738], [-11.766, 7.128, 15.761], [-3.241, 9.562, 16.347], [-4.683, 6.156, 16.621], [-5.727, 10.591, 16.423], [-7.27, 7.09, 16.462], [-8.413, 12.038, 16.731], [-9.794, 8.264, 16.554], [-4.507, 10.076, 18.525], [-6.024, 6.56, 18.598], [-7.006, 11.27, 18.542], [-8.514, 7.704, 18.531], [-9.563, 12.529, 18.67], [-11.039, 8.874, 18.541], [-4.008, 7.736, 18.52], [-2.509, 11.282, 18.709], [-6.497, 8.9, 18.371], [-5.02, 12.483, 18.627], [-8.999, 10.079, 18.637], [-10.532, 6.508, 18.568], [-5.263, 8.302, 20.636], [-3.758, 11.884, 20.636], [-7.771, 9.496, 20.636], [-9.276, 5.914, 20.636], [-10.279, 10.69, 20.636], [-11.784, 7.108, 20.636], [-3.256, 9.496, 20.636], [-4.761, 5.914, 20.636], [-5.764, 10.69, 20.636], [-7.269, 7.108, 20.636], [-8.272, 11.884, 20.636], [-9.777, 8.302, 20.636], [-4.51, 10.093, 22.657], [-6.015, 6.511, 22.657], [-7.018, 11.287, 22.657], [-8.523, 7.705, 22.657], [-9.526, 12.481, 22.657], [-11.031, 8.899, 22.657], [-4.009, 7.705, 22.657], [-2.504, 11.287, 22.657], [-6.517, 8.899, 22.657], [-5.012, 12.481, 22.657], [-9.025, 10.093, 22.657], [-10.53, 6.511, 22.657]]}, "structure_relaxed_by_DFT": {"cell_angstrom": [[3.01, 7.163, 0.0], [-9.029, 0.0, 0.0], [0.0, 0.0, 28.157]], "elements": ["Mo", "Mo", "Mo", "B", "B", "B", "B", "B", "B", "B", "B", "B", "B", "B", "B", "Mo", "Mo", "Mo", "Mo", "Mo", "Mo", "B", "B", "B", "B", "B", "B", "B", "B", "B", "B", "B", "B", "Mo", "Mo", "Mo", "Mo", "Mo", "Mo", "B", "B", "B", "B", "B", "B", "B", "B", "B", "B", "B", "B", "Mo", "Mo", "Mo", "Mo", "Mo", "Mo", "B", "B", "B", "B", "B", "B", "B", "B", "B", "B", "B", "B", "Mo", "Mo", "Mo", "Al", "Al", "Al", "Al", "Al", "Al", "Ni", "Ni", "Ni", "Ni", "Ni", "Ni", "Al", "Al", "Al", "Al", "Al", "Al", "Ni", "Ni", "Ni", "Ni", "Ni", "Ni", "Al", "Al", "Al", "Al", "Al", "Al", "Ni", "Ni", "Ni", "Ni", "Ni", "Ni", "Al", "Al", "Al", "Al", "Al", "Al", "Ni", "Ni", "Ni", "Ni", "Ni", "Ni"], "positions_angstrom": [[-4.514, 6.334, 5.5], [-1.504, 6.334, 5.5], [1.505, 6.334, 5.5], [-6.019, 0.826, 5.688], [-3.009, 0.826, 5.688], [0.0, 0.826, 5.688], [-4.514, 4.21, 6.178], [-1.504, 4.21, 6.178], [1.506, 4.21, 6.178], [-6.018, 4.948, 6.463], [-3.009, 4.948, 6.463], [0.001, 4.948, 6.463], [-4.514, 1.199, 6.361], [-1.505, 1.199, 6.361], [-7.524, 1.199, 6.361], [-6.019, 2.784, 7.095], [-3.009, 2.784, 7.095], [0.0, 2.784, 7.095], [-6.019, 6.914, 7.822], [-3.009, 6.914, 7.822], [0.0, 6.914, 7.822], [-4.514, 1.432, 8.251], [-1.505, 1.432, 8.251], [-7.524, 1.432, 8.251], [-6.019, 4.78, 8.394], [-3.009, 4.78, 8.394], [0.0, 4.78, 8.394], [-4.514, 5.577, 9.05], [-1.505, 5.577, 9.05], [1.505, 5.577, 9.05], [-6.019, 1.691, 9.107], [-3.009, 1.691, 9.107], [0.0, 1.691, 9.107], [-4.514, 3.424, 9.582], [-1.505, 3.424, 9.582], [-7.524, 3.424, 9.582], [-4.519, 0.382, 10.396], [-1.503, 0.381, 10.392], [-7.523, 0.382, 10.398], [-6.021, 2.104, 10.818], [-3.009, 2.102, 10.815], [0.001, 2.102, 10.822], [-4.52, 5.386, 10.888], [-1.505, 5.388, 10.889], [1.507, 5.387, 10.887], [-6.017, 6.194, 11.581], [-3.016, 6.184, 11.561], [0.004, 6.192, 11.557], [-4.52, 2.363, 11.676], [-1.498, 2.361, 11.677], [-7.524, 2.357, 11.675], [-6.021, 4.052, 12.112], [-3.011, 4.045, 12.118], [0.005, 4.055, 12.126], [-6.02, 1.025, 12.89], [-3.015, 1.039, 12.843], [0.004, 1.034, 12.906], [-4.518, 2.657, 13.455], [-1.513, 2.656, 13.468], [-7.526, 2.689, 13.43], [-6.026, 6.014, 13.426], [-3.044, 5.996, 13.403], [0.014, 6.049, 13.403], [-4.534, 6.789, 14.084], [-1.496, 6.774, 13.88], [1.509, 6.828, 14.071], [-6.028, 2.91, 14.264], [-3.029, 2.909, 14.256], [0.002, 2.913, 14.333], [-4.546, 4.638, 14.518], [-1.503, 4.664, 14.465], [1.471, 4.696, 14.456], [-5.289, 8.342, 15.814], [-3.579, 11.947, 16.736], [-7.827, 9.545, 16.273], [-9.239, 5.928, 16.424], [-10.232, 10.647, 16.737], [-11.698, 7.152, 15.794], [-3.24, 9.567, 16.353], [-4.658, 6.186, 16.56], [-5.735, 10.635, 16.417], [-7.257, 7.091, 16.412], [-8.372, 12.029, 16.74], [-9.772, 8.281, 16.661], [-4.507, 10.088, 18.512], [-5.995, 6.562, 18.578], [-6.98, 11.258, 18.528], [-8.47, 7.715, 18.548], [-9.557, 12.544, 18.645], [-11.028, 8.894, 18.565], [-3.984, 7.76, 18.414], [-2.507, 11.277, 18.717], [-6.456, 8.876, 18.232], [-5.011, 12.497, 18.623], [-8.983, 10.098, 18.638], [-10.506, 6.521, 18.557], [-5.251, 8.303, 20.628], [-3.747, 11.884, 20.628], [-7.759, 9.496, 20.628], [-9.264, 5.915, 20.628], [-10.267, 10.69, 20.628], [-11.772, 7.109, 20.628], [-3.245, 9.497, 20.628], [-4.75, 5.915, 20.628], [-5.753, 10.69, 20.628], [-7.258, 7.109, 20.628], [-8.261, 11.884, 20.628], [-9.766, 8.303, 20.628], [-4.499, 10.094, 22.648], [-6.004, 6.512, 22.648], [-7.007, 11.287, 22.648], [-8.512, 7.706, 22.648], [-9.515, 12.481, 22.648], [-11.02, 8.9, 22.648], [-3.997, 7.706, 22.648], [-2.493, 11.287, 22.648], [-6.505, 8.9, 22.648], [-5.001, 12.481, 22.648], [-9.013, 10.094, 22.648], [-10.518, 6.512, 22.648]]}, "notes_on_the_results": {"warnings": ["To fit the cell, the film's area is reduced by over 5%. The metal's surface energy is that strained film's. The comparison with measurements used unstrained ones, so it doesn't test this one.", "The work to part, the contact angle and any cap on the work of adhesion are the strained film's too. A thick film or a drop would shed the strain, and its values would need a less strained cell."]}, "run_times": ["search of a film's placings with PET-MAD (120 atoms): 239 s on 16 vCPUs (AMD EPYC).", "r²SCAN+rVV10 relaxation of a slab, 5 runs (48 to 120 atoms): 52 to 447 s each on 16 vCPUs (AMD EPYC, Intel Xeon).", "r²SCAN+rVV10 relaxation of a metal's crystal and slab, 2 runs (16 atoms): 19 to 25 s each on 16 vCPUs (AMD EPYC)."]}